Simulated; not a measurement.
{"formula": "Y2CoNiZn", "space_group": "Imm2", "property": "magnetocrystalline anisotropy and orbital moments", "method": {"name": "r²SCAN with spin–orbit coupling, in the projected form, by second variation, summed by tetrahedra", "program": "dft", "known_error": "On 20 ferromagnetic metals in our tests, given their measured structures and orders, it had the measured easy direction for 16 and the anisotropy constant within a factor of two for 10, but another order can reverse its sign. r²SCAN has no unique form for spins that can tilt. On 60 random magnets with small cells, in the DFT code but with smearing, older PAW data and coarser k-meshes, the spin–orbit part in its multicollinear form, which we trust less, differed from the projected form's by a median of 21%, and had the other sign for 6. In the projected form, second variation came within 10% of self-consistent runs for 56 of the 58 of those that had both."}, "notes": ["The anisotropy is for 0 K, and includes the dipolar energy. We haven't tested the orbital moments against measurements.", "The remaining notes are on the crystal's structure and ground state.", "r²SCAN puts the magnetic metals Cr, Fe and Co too low in energy beside many of their compounds, so one that has been made can seem unstable, most of all where that element is among its competing phases."], "caution": "The crystal's structure or ground state is in some doubt; see the notes after the results.", "values": {"anisotropy_constant_MJ_per_m3": 0.13, "anisotropy_energy_meV_per_magnetic_atom": 0.077, "easy_axis": "[0 −0.08 1]", "hard_axis": "a", "direction_is_clear_of_the_k_point_error": true, "orbital_moments_μB": {"spins along [0 −0.08 1]": {"Y": -0.005, "Co": 0.065, "Ni": 0.012}, "spins along [0 1 0.19]": {"Y": -0.002, "Co": 0.069, "Ni": 0.023}}}, "structure": {"cell": {"a": 4.237, "b": 8.135, "c": 5.339}, "sites": [["Y", "4d", 0, 0.2917, 0], ["Co", "2a", 0, 0, 0.2939], ["Ni", "2a", 0, 0, 0.7275], ["Zn", "2b", 0, 0.5, 0.5056]], "relaxed_in": "r²SCAN", "starting_structure": "a calculated one from the Open Quantum Materials Database"}, "ground_state": {"method": "r²SCAN", "program": "dft", "energy_above_hull_meV_per_atom": 41, "magnetic_order": "antiferromagnetic"}, "notes_on_the_results": {"notes": ["In the calculated order, spins are parallel out to 4.24 Å, and opposed in half of the Co–Co pairs at 5.31 Å and in all at 5.34 Å. The real crystal's pattern can be another.", "Spin–orbit coupling is added to the collinear state by second variation. In r²SCAN the spin moments within atomic spheres are Y ±0.08 and 0.00; Co ±1.19; Ni ±0.21 μB.", "The easiest direction is [0 −0.08 1]. Spins along [0 1 0.19] cost 0.077 meV per magnetic atom more, and along a, the hardest, 0.103. The barrier between the first two is K = 0.134 MJ/m³, to within about 0.005 from the k-points and how they are summed. The order has less symmetry than the crystal, and this is for the domain whose spins are reversed by the shortest step along [1 1 −1] and kept by that along [111].", "In meV per magnetic atom, the energy along [0 1 0.19] less that along [0 −0.08 1] is made of +0.075 from spin–orbit coupling in second variation with smearing, +0.000 from removing the smearing and +0.002 from the dipolar fields between the atoms (without a sample's shape). Half the change in each element's spin–orbit energy is Y +0.007, Co +0.051, Ni +0.005, Zn +0.009. That splits what two elements cause together equally between them, and would add up to the first part if second order were exact.", "Orbital moments are means over a site's atoms, projected on orthogonalised (Löwdin) atomic orbitals, in second variation, and positive where parallel to the atom's spin.", "The dipolar part is summed over the spin density of the run without spin–orbit coupling. It leaves out each atom's field on itself, taking an atom to be all the points that lie nearest to it. With touching spheres as the atoms, it would be +0.005 meV per magnetic atom, in place of +0.002.", "In its projected form, r²SCAN sees the spin density only along the direction that is being tested, so a tilt of the spins away from that direction has no exchange field.", "The finest k-mesh has 1,920 points. The directions' energies are summed on it by tetrahedra, which have no smearing but converge more slowly with the k-mesh. The density, the spin and orbital moments and the elements' shares have a Gaussian smearing of 0.1 eV. The PAW data and the cutoff, of 561 eV, are the defaults of the DFT code.", "The remaining notes are on the crystal's structure and ground state.", "Only some starts reach its moments, and DFT often gives such a metal moments that the real one lacks, so this one's may not be real.", "A non-collinear magnetic order, of which none was calculated, is likely to be lower."]}, "run_times": {"this_property": ["r²SCAN single point (10 atoms, 240 k-points, spin-polarised): 32 s on 8 vCPUs (Intel Xeon).", "NumPy and SciPy, dipolar sum over the spin density: 3 s on 8 vCPUs (Intel Xeon).", "r²SCAN single point with force-theorem magnetic anisotropy, continued from the converged state (10 atoms, 240 k-points, 1,920-point k-mesh for the non-self-consistent bands, spin-polarised): 4.3 min on 8 vCPUs (Intel Xeon).", "Together these used 39 vCPU-minutes."]}}